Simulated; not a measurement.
{"formula": "BiAlIrO6", "space_group": "P-31c", "property": "surface energy and work function", "of": {"face": "(1 0 -1 0)", "termination": "Al (out of AlIr), with half a plane of O at 0.15 Å, half a plane of O at 1.28 Å, Ir (out of AlIr) at 1.46 Å and Bi2O4 at 2.92 Å beneath it as cut"}, "method": {"name": "r²SCAN on a slab", "program": "dft", "known_error": "In our r²SCAN tests on four faces of Fe and Ni, work functions were 0.25 to 1.0 eV too low, and Fe's mean surface energy matched measurement; other magnets' are untested."}, "notes": ["The slab was started in the crystal's magnetic order, and no other was tried at the face.", "The surface stress is rough: in our test on one face of a metal, it went from 0.8 to 1.9 N/m with the mesh and the thickness.", "The moments are sizes, for each element's outermost atoms, however deep those lie. Each is within a sphere whose radius is about 0.4 of its atom's shortest bond, so a change in that bond at the face changes the value by that alone.", "The cut isn't flat, but goes round some atoms.", "The cut breaks 8.0 Al–O (1.90 Å) and 8.0 Bi–O (2.35 Å) bonds per nm², for the two new faces together.", "The slab is bare and stoichiometric. A learned potential (PET-OMat) chose its cut and starting positions, from which r²SCAN relaxed it. A reconstruction may have been missed, and no other thickness was tried.", "The values leave out spin–orbit coupling.", "The remaining notes are on the crystal's structure and ground state.", "The magnetic orders were compared without spin–orbit coupling, which is strong on Ir, and can change which is lowest.", "r²SCAN can choose the wrong magnetic order, or give one to a crystal that really has none."], "caution": "The crystal's structure or ground state is in some doubt; see the notes after the results.", "values": {"surface_energy_J_per_m2": 1.0, "work_function_eV": 6.19, "tensile_surface_stress_averaged_over_directions_N_per_m": 0.0, "outer_atoms_move_out_from_slab_middle_A": {"Al": -0.44}, "moment_within_spheres_of_topmost_atoms_μB": {"Ir": 1.06}, "their_moment_within_spheres_in_the_crystal_μB": {"Ir": 1.01}}, "structure": {"cell": {"a": 5.059, "c": 9.834}, "sites": [["Bi", "2b", 0, 0, 0], ["Al", "2c", "1/3", "2/3", 0.25], ["Ir", "2d", "2/3", "1/3", 0.25], ["O", "12i", 0.0043, 0.3724, 0.1434]], "relaxed_in": "r²SCAN", "starting_structure": "a calculated one from the Alexandria database", "slab": {"atoms": 72, "thickness_A": 17.5, "surface_cell": {"a": 5.06, "b": 9.83, "gamma": 90.0}}}, "ground_state": {"method": "r²SCAN", "program": "dft", "energy_above_hull_meV_per_atom": 24, "magnetic_order": "antiferromagnetic"}, "notes_on_the_results": {"notes": ["The slab has a gap of 0.11 eV, at whose middle the Fermi level is taken.", "Another cut of this face gives 0.96 J/m².", "The remaining notes are on the crystal's structure and ground state.", "Without a U, the gap in r²SCAN of a compound with moments on an open d shell can be several times too narrow."]}, "run_times": {"this_property": ["The learned potential PET-OMat, first guess at the structure, which DFT may not use (36 atoms): 12 s on 4 vCPUs (Intel Xeon).", "The learned potential PET-OMat, screening and relaxations of candidate slabs, 4 runs: from 2.0 min (at most 96 atoms, 1 face) to 15 min (at most 200 atoms, 9 faces) on 16 vCPUs (AMD EPYC), summing to 24 min.", "r²SCAN relaxation in a fixed cell, 4 runs (72 atoms, spin-polarised, cell with vacuum): from 3.7 min to 7.2 min (both of those: 32 k-points, 8 steps) on 16 vCPUs (AMD EPYC), summing to 21 min.", "r²SCAN single point, 7 runs (spin-polarised): from 81 s (36 atoms, 539 k-points) to 5.7 min (72 atoms, 66 k-points, cell with vacuum) on 16 vCPUs (AMD EPYC), summing to 25 min.", "r²SCAN single point with band energies (72 atoms, 66 k-points, bands at 22 k-points, spin-polarised, cell with vacuum): 5.7 min on 16 vCPUs (AMD EPYC).", "Together these used 20 vCPU-hours.", "These runs were for 4 cuts of its faces together."]}}